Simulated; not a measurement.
{"formula": "BaSn2S5", "space_group": "Pccn", "property": "relaxed structure and ground state", "method": {"name": "rVV10", "program": "VASP 6.6.1", "in_general": "The crystal is relaxed with density functional theory in VASP, a plane-wave PAW code, using rVV10, a nonlocal van der Waals functional, with spin. DFT starts from a learned potential's guess (PET-MAD or PET-OMat) where that lies near the starting structure, and from the starting structure too where the guess goes far. A few collinear magnetic orders are tried wherever a moment survives, and the relaxation keeps the starting symmetry unless such an order lowers it. All this is at 0 K, for perfectly ordered crystals, without zero-point energy, spin–orbit coupling or a Hubbard U. VASP gives the energies, forces and stresses, and our own optimiser moves the atoms and the cell, with the stress corrected for the finite cutoff."}, "structure": {"cell": {"a": 6.787, "b": 10.832, "c": 11.366}, "sites": [["Ba", "4c", 0.25, 0.25, 0.1989], ["Sn", "8e", 0.2464, 0.5601, 0.4711], ["S", "4d", 0.25, 0.75, 0.3391], ["S", "8e", 0.0513, 0.529, 0.6533], ["S", "8e", 0.0731, 0.1378, 0.4387]], "relaxed_in": "rVV10", "starting_structure": "a measured one from the Crystallography Open Database", "before_relaxation": {"space_group": "Pccn", "cell": {"a": 6.674, "b": 10.607, "c": 11.394}, "sites": [["Ba", "4c", 0.25, 0.25, 0.198], ["Sn", "8e", 0.2465, 0.5596, 0.4728], ["S", "4d", 0.25, 0.75, 0.3455], ["S", "8e", 0.0501, 0.5292, 0.6492], ["S", "8e", 0.0702, 0.1349, 0.4349]]}}, "values": {"volume_Å3_per_atom": 26.11, "density_g_per_cm3": 4.25, "formation_energy_eV_per_atom": -0.914, "band_gap_eV": 1.25, "least_direct_gap_eV": 1.32, "magnetic_order": "none"}, "measured": ["Measured at an unlisted temperature: a = 6.674 Å, b = 10.607 Å and c = 11.394 Å (Luo et al., Inorganic Chemistry, 2012; COD 4331672). The relaxed volume is 3.6% larger. In the measured cell, the relaxed fractional coordinates put every atom within 0.08 Å of its measured place."], "notes_on_the_results": {"notes": ["Relaxed BaSn₂S₅: space group Pccn, 32 atoms in the primitive cell, 26.11 Å³ per atom, 4.25 g/cm³", "Neighbours: Ba has 10 S at 3.22 to 3.57 Å. Sn has 5 S at 2.48 to 2.65 Å [SnS₅ trigonal bipyramid]. S1 has 2 Sn at 2.55 Å (108° apart) and 2 Ba at 3.42 Å. S2 has 2 Sn at 2.48 and 2.65 Å (91° apart) and 2 Ba at 3.35 and 3.57 Å. S3 has 2 Sn at 2.50 and 2.58 Å (95° apart) and 2 Ba at 3.22 and 3.42 Å. The shortest Sn–Sn distance is 3.65 Å.", "Formation energy: −0.914 eV per atom, from bcc Ba (space group Im-3m), grey Sn (space group Fd-3m) and orthorhombic S₈ (space group Fddd).", "Magnetism: no moments survive from a start with parallel spins.", "Band gap (rVV10): 1.25 eV, indirect, from a point near k = (0, 0, 0.39) to Γ. At their nearest, the two edges' k-points lie 0.21 Å⁻¹ apart. The least direct gap is 1.32 eV, at Γ. Here k is in the reciprocal axes of the conventional cell."]}, "run_times": {"this_calculation": ["The learned potential PET-MAD, first guess at the structure, which DFT may not use (32 atoms): 12 s on 4 vCPUs (AMD EPYC).", "VASP, rVV10 single point, 2 runs (32 atoms): 2.8 min (8 k-points, spin-polarised, light settings) and 5.2 min (24 k-points) on 32 vCPUs.", "The learned potential PET-OMat, finite-difference Hessian to precondition DFT's relaxation (32 atoms): 21 s on 4 vCPUs (AMD EPYC).", "VASP, rVV10 relaxation (32 atoms, 8 k-points, 5 steps): 10 min on 32 vCPUs (Intel Xeon).", "VASP, rVV10 single point with band energies (32 atoms, 12 k-points, bands at 69 k-points): 22 min on 32 vCPUs (AMD EPYC).", "Together these used 21 vCPU-hours."]}}